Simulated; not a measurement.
{"formula": "Ti2MnCo", "space_group": "P4/mmm", "property": "Bader charges", "method": {"name": "r²SCAN, with Bader's analysis of the density", "program": "our DFT code", "known_error": "In our tests on over 100 crystals, our DFT code's and VASP's mean charges of an element differed by 0.01 e in the median, and by about 0.3 e at most, in perchlorates, where our DFT code's match a calculation with all the electrons."}, "notes": ["A Bader charge is not an oxidation state: in a salt it's usually smaller, and in an alloy it also counts how the atoms share the space.", "Our own script averages the atoms' charges, and gives any maximum of the density on a bond between two like atoms of a non-metal or metalloid to those atoms.", "Electrons between the atoms, as in an electride, count as an atom's unless the density has a maximum there.", "The remaining notes are on the crystal's structure and ground state.", "r²SCAN puts the magnetic metals Cr, Fe and Co too low in energy beside many of their compounds, so one that has been made can seem unstable, most of all where that element is among its competing phases.", "r²SCAN can give a metal moments that are too large, or that the real one lacks, and can choose the wrong order."], "values": {"mean_charges_e": {"Ti": 1.25, "Mn": -1.05, "Co": -1.45}, "mean_basin_volumes_Å3": {"Ti": 9.7, "Mn": 15.8, "Co": 16.7}}, "structure": {"cell": {"a": 4.173, "c": 2.983}, "sites": [["Ti", "2e", 0, 0.5, 0.5], ["Mn", "1a", 0, 0, 0], ["Co", "1c", 0.5, 0.5, 0]], "relaxed_in": "r²SCAN", "starting_structure": "a calculated one from the Open Quantum Materials Database"}, "ground_state": {"method": "r²SCAN", "program": "our DFT code", "energy_above_hull_meV_per_atom": 23, "magnetic_order": "ferromagnetic"}, "notes_on_the_results": {"notes": ["The remaining notes are on the crystal's structure and ground state.", "The crystal lies 23 meV per atom above another structure of this formula, one from OQMD in space group P4/mmm too but with its atoms arranged differently."]}, "run_times": {"this_property": ["Our DFT code, r²SCAN single point with Bader charges (4 atoms, 3,840 k-points, spin-polarised): 2.2 min on 4 vCPUs (Intel Xeon)."]}}